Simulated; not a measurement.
{"material": "amorphous SiO₂/largely crystalline HfO₂ with an oxide layer of 50% In and 50% Ti", "family": "dipole layers between amorphous silica and largely crystalline hafnia", "design": {"dopant": "In", "codopant": "Ti", "share": 50}, "added_cations_1e14_per_cm2": {"In": 3.63, "Ti": 3.63}, "method": "Learned potentials made this structure. NEP89 quenched the two films, and PET-MAD relaxed them, and then, with every mass set to 25 u, melted the middle of the stack at 5000 K, held it at 3200 K for 4.5 ps, cooled it to 1400 K in 9 ps and then to 100 K, and relaxed it. r²SCAN at 500 eV (PAW, Γ point, dipole correction) then relaxed it for up to 12 steps, towards 0.12 eV/Å. Atoms tagged 0 stayed where the potentials put them, and those tagged 2 moved as one body. The undoped stacks' and crystalline oxides' values were calculated beforehand in the DFT code, with the same PAW files. A threshold shift is the vacuum step of a blank, which is the same stack with a layer of HfO₂, less this stack's.", "check_against_measurements": "This method missed its check: for six elements, differences between mean shifts were 0.32 V off, where 0.25 was allowed and predicting no change gives 0.44. That supports a large change's direction, and not its size. The other quantities are unchecked. No measured shift was compared for In. Measured with Ti alone, in other stacks: about +0.25 V for 1 nm of its oxide (Maeng et al., Applied Physics Letters 96, 082905, 2010).", "limits": "There is no silicon channel, gate metal or fixed charge, and the layer was put at the interface by hand. The potentials have no explicit long-range electrostatics. PET-MAD's energies favour large dipoles more than r²SCAN's do, so it probably exaggerates differences between layers. The slab's free faces can set its gap. The melt's height is fixed by an assumed volume for each oxide, which the added thickness mostly repeats.", "note": "This is one small glass. Its step scatters from glass to glass by 0.6 to 1.2 V, depending on the layer, so only the mean of many is a prediction. A state's shares are as the DFT code divides it among the atoms, and another division would give other shares.", "zero_of_the_shifts": "The blank only adds HfO₂ to HfO₂, which should shift nothing, yet its vacuum step lies 0.26 ± 0.05 V from that of the stack with no layer, for an unknown cause. So the zero of these shifts is unsure by about that much, and those from the blank were mostly more negative than the measured ones. This layer's mean shift is negative from the blank and positive from the stack with no layer, so the calculation doesn't show which way it moves a threshold.", "threshold_shift_of_all_cells_V": {"mean": -0.048, "standard_error": 0.059, "cells": 126, "mean_from_the_stack_with_no_layer": 0.223}, "r2SCAN": {"vacuum_step_hafnia_less_silica_eV": -1.466, "slab_gap_eV": 3.556, "highest_filled_state_shares": {"Si": 0.02, "O": 0.95, "Hf": 0.01, "Ti": 0.0, "In": 0.01}, "lowest_empty_state_shares": {"Si": 0.01, "O": 0.3, "Hf": 0.03, "Ti": 0.54, "In": 0.11}, "threshold_shift_V": -0.452, "largest_force_left_eV_per_angstrom": 0.197, "dopants": {"In": {"effective_coordination_number": 5.14, "oxygen_bond_angstrom": 2.139, "share_of_its_oxygens_on_Si": 0.06, "share_of_its_oxygens_on_Hf": 0.67}, "Ti": {"effective_coordination_number": 4.11, "oxygen_bond_angstrom": 1.844, "share_of_its_oxygens_on_Si": 0.35, "share_of_its_oxygens_on_Hf": 0.35}}, "Si_O_Si_bridges": 45, "oxygens_on_one_Si": 6, "O_O_bonds": 0}, "structure_from_the_learned_potentials": {"cell_angstrom": [10.5, 10.5, 29.0], "elements": "Si Si O O Si O Si O O O O O Si O O O Si O O O O Si O O Si O O O O O Si O O O O O O Si O O Si O O O Si O O O O O O Si O Si O O O Si O Si Si O Si Si Si Si Si O Si O Si O O O O Hf O Hf O O Hf O O Hf Hf Hf O Hf Hf O Hf O O O O O O O O Hf Hf O O O Hf Hf O Hf O O O O O Hf O O Hf Hf O O O Hf O O O O O Hf O O O Hf Hf O O O O Hf Hf Hf O O O O O Ti O Ti O O O O In O O O Ti O In In O Ti O In O O", "tags": "1110110010101001010011110011100110001110111001110010000001111010000001102221222211111211211112222121222122122211211222111121112111222122112121211111111111111111111111", "positions_angstrom": [[10.088, 8.471, 11.597], [0.211, 4.975, 11.132], [9.512, 7.805, 10.128], [8.092, 8.083, 7.824], [0.238, 2.916, 9.079], [9.121, 9.39, 12.59], [3.524, 4.917, 7.849], [3.116, 3.634, 6.905], [0.892, 9.37, 11.233], [4.098, 6.416, 5.357], [3.971, 4.428, 11.833], [0.769, 2.7, 5.928], [1.912, 10.413, 12.015], [2.774, 8.664, 6.327], [2.64, 6.227, 7.49], [7.588, 1.777, 9.87], [5.498, 5.743, 5.989], [0.366, 4.428, 9.618], [1.29, 6.825, 5.401], [4.812, 10.078, 5.921], [5.089, 9.268, 10.38], [3.222, 5.47, 10.774], [9.11, 5.459, 11.252], [3.041, 0.372, 10.883], [6.309, 0.128, 6.115], [5.06, 5.32, 7.496], [7.052, 9.192, 14.341], [4.113, 6.812, 10.602], [3.304, 4.616, 9.402], [6.863, 2.955, 7.559], [2.055, 2.389, 6.884], [5.131, 1.422, 9.434], [2.6, 9.786, 13.314], [10.346, 6.828, 7.742], [1.585, 2.335, 8.442], [8.13, 5.674, 8.836], [0.908, 1.163, 12.48], [7.362, 1.692, 11.496], [6.044, 2.527, 11.935], [6.619, 6.899, 5.933], [10.358, 2.204, 11.85], [10.364, 1.917, 10.256], [6.846, 7.207, 10.596], [3.594, 10.123, 8.356], [2.75, 7.057, 6.096], [1.595, 5.706, 17.784], [6.562, 4.753, 10.976], [7.071, 0.266, 12.189], [6.418, 1.572, 5.356], [9.166, 7.465, 5.501], [8.763, 2.188, 12.191], [3.431, 10.082, 6.75], [10.021, 4.987, 5.991], [7.791, 7.989, 6.216], [2.642, 0.963, 6.386], [6.151, 4.342, 5.382], [6.517, 0.387, 7.7], [5.36, 7.803, 11.052], [5.368, 7.723, 12.668], [4.228, 0.066, 9.794], [5.598, 4.058, 12.071], [9.66, 3.036, 7.911], [7.68, 5.788, 10.459], [9.029, 7.041, 8.663], [10.364, 6.546, 6.131], [6.956, 3.012, 5.925], [6.589, 1.735, 8.586], [8.534, 3.008, 5.529], [9.867, 3.431, 6.336], [1.683, 5.757, 11.255], [7.949, 10.203, 13.454], [7.341, 9.453, 5.663], [5.987, 7.37, 23.638], [8.38, 9.119, 21.631], [3.18, 0.369, 23.585], [5.522, 4.082, 17.705], [5.658, 2.12, 21.827], [9.797, 0.366, 22.116], [5.987, 0.37, 23.638], [3.13, 9.12, 21.628], [0.336, 7.356, 18.399], [6.805, 9.051, 17.913], [1.677, 3.933, 19.783], [3.076, 2.258, 19.458], [0.319, 3.849, 18.235], [7.131, 9.119, 23.215], [6.703, 3.526, 16.139], [8.28, 1.951, 19.435], [4.545, 7.37, 22.111], [4.286, 0.418, 19.881], [2.915, 9.144, 19.544], [4.282, 5.845, 17.995], [6.971, 0.387, 19.693], [5.658, 5.619, 21.826], [3.129, 2.121, 21.629], [0.738, 0.366, 23.641], [3.129, 5.623, 21.629], [9.977, 1.968, 18.204], [8.428, 3.87, 23.59], [8.112, 5.525, 19.484], [1.883, 5.617, 23.216], [5.987, 3.871, 23.64], [0.408, 9.118, 21.828], [6.843, 5.817, 17.751], [7.132, 5.619, 23.216], [1.883, 2.117, 23.216], [9.52, 5.63, 17.968], [7.132, 2.118, 23.216], [0.737, 3.868, 23.644], [3.178, 3.869, 23.584], [9.315, 3.432, 16.254], [1.734, 7.305, 19.873], [8.379, 2.12, 21.632], [5.636, 7.444, 18.421], [0.349, 3.734, 12.179], [3.179, 7.37, 23.587], [9.795, 7.367, 22.116], [4.546, 3.87, 22.112], [4.46, 7.768, 15.573], [9.498, 3.882, 19.913], [1.838, 0.504, 19.384], [2.898, 5.613, 19.569], [0.407, 5.617, 21.829], [7.433, 1.348, 17.452], [4.326, 9.03, 18.147], [9.534, 7.337, 19.958], [0.407, 2.118, 21.831], [5.533, 0.236, 18.081], [4.395, 0.296, 16.222], [4.643, 2.221, 18.002], [0.739, 7.367, 23.641], [1.884, 9.116, 23.215], [9.795, 3.867, 22.117], [9.51, 0.266, 19.985], [8.428, 7.37, 23.591], [8.429, 0.368, 23.589], [4.29, 7.356, 20.022], [8.19, 9.162, 19.491], [4.547, 0.371, 22.113], [0.498, 0.16, 17.925], [5.658, 9.12, 21.825], [1.522, 0.396, 16.228], [8.379, 5.621, 21.631], [7.054, 3.7, 19.148], [0.076, 7.293, 12.631], [3.767, 4.206, 14.161], [8.277, 0.913, 14.562], [5.978, 7.741, 14.399], [3.177, 2.577, 14.163], [1.643, 7.766, 15.472], [4.076, 4.311, 16.019], [7.028, 6.473, 14.945], [3.057, 6.258, 16.22], [10.051, 5.996, 15.118], [1.636, 8.872, 17.982], [5.57, 4.444, 13.629], [0.828, 6.672, 14.197], [7.036, 7.322, 19.833], [3.079, 1.912, 16.105], [2.949, 9.462, 15.318], [2.017, 2.746, 17.681], [7.995, 2.193, 15.94], [2.373, 5.506, 14.233], [8.296, 5.311, 16.021], [4.276, 3.972, 19.893], [9.633, 9.063, 17.978]]}, "structure_after_r2SCAN": {"cell_angstrom": [10.5, 10.5, 29.0], "elements": "Si Si O O Si O Si O O O O O Si O O O Si O O O O Si O O Si O O O O O Si O O O O O O Si O O Si O O O Si O O O O O O Si O Si O O O Si O Si Si O Si Si Si Si Si O Si O Si O O O O Hf O Hf O O Hf O O Hf Hf Hf O Hf Hf O Hf O O O O O O O O Hf Hf O O O Hf Hf O Hf O O O O O Hf O O Hf Hf O O O Hf O O O O O Hf O O O Hf Hf O O O O Hf Hf Hf O O O O O Ti O Ti O O O O In O O O Ti O In In O Ti O In O O", "tags": "1110110010101001010011110011100110001110111001110010000001111010000001102221222211111211211112222121222122122211211222111121112111222122112121211111111111111111111111", "positions_angstrom": [[10.172, 8.414, 11.466], [0.212, 4.941, 11.136], [9.5, 7.775, 10.079], [8.092, 8.083, 7.824], [0.241, 2.914, 9.071], [9.23, 9.248, 12.505], [3.524, 4.917, 7.849], [3.116, 3.634, 6.905], [0.901, 9.369, 11.031], [4.098, 6.416, 5.357], [4.058, 4.248, 11.688], [0.769, 2.7, 5.928], [1.918, 10.366, 11.875], [2.774, 8.664, 6.327], [2.64, 6.227, 7.49], [7.627, 1.682, 9.839], [5.498, 5.743, 5.989], [0.374, 4.425, 9.62], [1.29, 6.825, 5.401], [4.812, 10.078, 5.921], [5.081, 9.229, 10.345], [3.266, 5.37, 10.757], [9.112, 5.422, 11.246], [3.053, 0.414, 10.816], [6.309, 0.128, 6.115], [5.06, 5.32, 7.496], [7.203, 9.031, 14.289], [4.134, 6.725, 10.614], [3.278, 4.565, 9.372], [6.863, 2.955, 7.559], [2.055, 2.389, 6.884], [5.141, 1.43, 9.423], [2.6, 9.566, 13.063], [10.346, 6.828, 7.742], [1.585, 2.335, 8.442], [8.13, 5.674, 8.836], [0.914, 1.081, 12.431], [7.428, 1.568, 11.462], [6.089, 2.374, 11.867], [6.619, 6.899, 5.933], [10.374, 2.156, 11.843], [10.37, 1.915, 10.246], [6.827, 7.127, 10.657], [3.594, 10.123, 8.356], [2.75, 7.057, 6.096], [1.622, 5.326, 17.277], [6.621, 4.604, 10.817], [7.182, 0.137, 12.163], [6.418, 1.572, 5.356], [9.166, 7.465, 5.501], [8.782, 2.127, 12.189], [3.431, 10.082, 6.75], [10.021, 4.987, 5.991], [7.791, 7.989, 6.216], [2.642, 0.963, 6.386], [6.151, 4.342, 5.382], [6.517, 0.387, 7.7], [5.342, 7.771, 11.039], [5.297, 7.755, 12.657], [4.25, 0.063, 9.77], [5.698, 3.92, 11.93], [9.66, 3.036, 7.911], [7.694, 5.739, 10.442], [9.029, 7.041, 8.663], [10.364, 6.546, 6.131], [6.956, 3.012, 5.925], [6.589, 1.735, 8.586], [8.534, 3.008, 5.529], [9.867, 3.431, 6.336], [1.751, 5.621, 11.311], [8.088, 10.018, 13.379], [7.341, 9.453, 5.663], [6.042, 7.019, 23.116], [8.434, 8.768, 21.109], [3.234, 0.018, 23.063], [5.667, 3.678, 17.247], [5.713, 1.769, 21.305], [9.851, 0.015, 21.594], [6.041, 0.019, 23.116], [3.184, 8.77, 21.106], [0.36, 7.004, 17.891], [6.807, 8.758, 17.42], [1.733, 3.577, 19.277], [3.06, 1.926, 18.98], [0.315, 3.53, 17.64], [7.185, 8.768, 22.693], [7.093, 3.281, 15.77], [8.247, 1.581, 18.973], [4.6, 7.019, 21.589], [4.317, 0.053, 19.392], [2.938, 8.78, 19.039], [4.352, 5.377, 17.585], [7.005, 0.003, 19.28], [5.713, 5.268, 21.304], [3.184, 1.77, 21.107], [0.792, 0.016, 23.119], [3.184, 5.272, 21.107], [9.715, 1.571, 17.409], [8.482, 3.52, 23.068], [8.132, 5.221, 18.982], [1.937, 5.266, 22.694], [6.041, 3.52, 23.118], [0.462, 8.767, 21.306], [6.879, 5.481, 17.218], [7.186, 5.268, 22.694], [1.937, 1.766, 22.694], [9.526, 5.342, 17.492], [7.186, 1.768, 22.694], [0.792, 3.517, 23.122], [3.232, 3.519, 23.062], [9.694, 3.317, 15.767], [1.775, 6.937, 19.341], [8.434, 1.77, 21.11], [5.623, 7.123, 17.804], [0.33, 3.695, 12.188], [3.234, 7.019, 23.065], [9.849, 7.016, 21.594], [4.6, 3.52, 21.59], [4.953, 7.179, 15.578], [9.571, 3.479, 19.337], [1.852, 0.163, 18.905], [2.924, 5.22, 19.089], [0.462, 5.267, 21.307], [7.269, 1.127, 17.094], [4.279, 8.727, 17.588], [9.582, 7.004, 19.46], [0.461, 1.767, 21.309], [5.546, -0.075, 17.633], [4.512, 0.018, 15.722], [4.599, 1.88, 17.531], [0.793, 7.016, 23.119], [1.938, 8.765, 22.693], [9.849, 3.516, 21.595], [9.585, -0.028, 19.424], [8.483, 7.019, 23.069], [8.483, 0.017, 23.067], [4.34, 7.049, 19.476], [8.203, 8.796, 18.97], [4.601, 0.02, 21.591], [0.507, -0.183, 17.465], [5.712, 8.77, 21.303], [1.593, 0.077, 15.806], [8.434, 5.271, 21.109], [7.085, 3.392, 18.757], [0.198, 7.186, 12.4], [3.823, 3.831, 13.815], [8.609, 0.664, 14.46], [6.231, 7.496, 14.219], [3.286, 2.192, 13.686], [2.053, 7.448, 15.059], [4.179, 3.794, 15.653], [7.44, 6.247, 14.244], [3.233, 5.852, 15.848], [10.281, 5.952, 14.896], [1.615, 8.553, 17.497], [5.641, 4.338, 13.472], [1.038, 6.446, 13.864], [7.074, 6.991, 19.251], [3.125, 1.612, 15.664], [3.082, 9.21, 15.012], [1.919, 2.332, 17.197], [8.403, 1.902, 15.815], [2.453, 5.105, 13.979], [8.439, 5.035, 15.521], [4.322, 3.586, 19.439], [9.635, 8.711, 17.466]]}, "run_times": ["melt and quench of 2 cells with the learned potential PET-MAD, 64 runs (166 atoms): 2,006 to 6,057 s each on 4 vCPUs (AMD EPYC, Intel Xeon).", "r²SCAN relaxation, 127 runs (166 atoms): 87 to 971 s each on 16 vCPUs (AMD EPYC, Intel Xeon).", "HSE06 single point, 4 runs (166 atoms): 554 to 1,938 s each on 16 vCPUs (AMD EPYC, Intel Xeon)."]}